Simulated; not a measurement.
{"formula": "Ba2InGeTe5", "space_group": "Cmc2_1", "property": "Bader charges", "method": {"name": "r²SCAN+rVV10, with Bader's analysis of the density", "program": "our DFT code", "known_error": "In our tests on over 100 crystals, our DFT code's and VASP's mean charges of an element differed by 0.01 e in the median, and by about 0.3 e at most, in perchlorates, where our DFT code's match a calculation with all the electrons."}, "notes": ["Sites are numbered by element in the order of the structure's list, and are given only where an element's atoms differ by 0.05 e or more.", "A Bader charge is not an oxidation state: in a salt it's usually smaller, and in an alloy it also counts how the atoms share the space.", "Our own script averages the atoms' charges, and gives any maximum of the density on a bond between two like atoms of a non-metal or metalloid to those atoms.", "Electrons between the atoms, as in an electride, count as an atom's unless the density has a maximum there.", "The values leave out spin–orbit coupling."], "structure": {"cell": {"a": 4.535, "b": 20.713, "c": 13.461}, "sites": [["Ba", "4a", 0, 0.1131, 0], ["Ba", "4a", 0, 0.1253, 0.3847], ["In", "4a", 0, 0.4277, 0.238], ["Ge", "4a", 0, 0.2299, 0.6653], ["Te", "4a", 0, 0.0468, 0.6234], ["Te", "4a", 0, 0.2795, 0.0287], ["Te", "4a", 0, 0.2994, 0.3175], ["Te", "4a", 0, 0.3574, 0.6899], ["Te", "4a", 0, 0.4992, 0.4115]], "relaxed_in": "r²SCAN+rVV10", "starting_structure": "a calculated one from the Alexandria database"}, "values": {"mean_charges_e": {"Ba": 1.4, "In": 0.79, "Ge": 0.47, "Te": -0.81}, "charges_of_unlike_sites_e": {"Te1": -0.71, "Te2": -0.71, "Te3": -0.7, "Te4": -0.92, "Te5": -1.01}, "mean_basin_volumes_Å3": {"Ba": 28.2, "In": 23.2, "Ge": 21.5, "Te": 43.0}}, "ground_state": {"method": "r²SCAN+rVV10", "program": "our DFT code", "energy_above_hull_meV_per_atom": 75, "magnetic_order": "none"}, "run_times": {"this_property": ["Our DFT code, r²SCAN+rVV10 single point with Bader charges (18 atoms, 144 k-points): 41 s on 16 vCPUs (Intel Xeon)."]}}